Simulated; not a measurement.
{"formula": "Na2TlTiBr6", "space_group": "P1", "property": "magnetic ground state among collinear orders", "method": {"name": "r²SCAN+U+rVV10 (U = 1.4 eV on Ti)", "program": "dft", "known_error": "On oxides and halides with a U in our tests, it told rightly whether a magnet has a net moment or is an antiferromagnet in 158 of 184, missed measured ordered moments by 0.3 μB on average, and gave an order to 10 of 11 that really have none. Its competing phases and elements may have used any of our builds. Put on one zero, their energies agreed within 0.13 meV per atom in nine of ten, but about one magnetic run in fifty ended in another state."}, "notes": ["The moments are spins alone, and a site's is that within a sphere whose radius is about 0.4 of its atom's shortest bond.", "The values with spin–orbit coupling rest on a further run, with no atom moved and the spins started along c. All the others leave it out.", "In our tests on five chlorides and bromides, the gap in r²SCAN with a U was up to 1.5 eV too narrow.", "A U can give moments to a compound with one d electron that really has none, as it does the metal SrVO₃, and VO₂, whose ions really pair.", "With a U, an order of the d orbitals can distort a crystal far more than it really does."], "caution": "Some of these results are doubtful; see the notes after them.", "values": {"magnetic_order": "ferromagnetic", "kind_of_order_is_decided_in_this_method": false, "net_moment_μB_per_formula_unit": 1.0, "magnetisation_T": 0.038, "site_moments_μB": {"Ti": 0.89}, "with_spin_orbit": {"sizes_of_spin_moments_μB": {"Ti": 0.89}, "net_spin_moment_μB_per_formula_unit": 1.0}, "without_it_on_the_same_k_points": {"sizes_of_spin_moments_μB": {"Ti": 0.89}, "net_spin_moment_μB_per_formula_unit": 1.0}}, "structure": {"cell": {"a": 7.206, "b": 7.262, "c": 7.841, "alpha": 90.39, "beta": 117.07, "gamma": 119.55}, "sites": [["Na", "1a", 0, 0, 0], ["Na", "1a", 0.0436, 0.526, 0.5633], ["Tl", "1a", 0.4152, 0.707, 0.1254], ["Ti", "1a", 0.383, 0.1916, 0.5704], ["Br", "1a", 0.1784, 0.3721, 0.3289], ["Br", "1a", 0.2243, 0.262, 0.7877], ["Br", "1a", 0.5264, 0.1553, 0.3291], ["Br", "1a", 0.5277, 0.97, 0.789], ["Br", "1a", 0.8227, 0.5664, 0.7864], ["Br", "1a", 0.9579, 0.8083, 0.3286]], "relaxed_in": "r²SCAN+U+rVV10 (U = 1.4 eV on Ti)", "starting_structure": "a calculated one from the Alexandria database"}, "ground_state": {"method": "r²SCAN+U+rVV10", "program": "dft", "energy_above_hull_meV_per_atom": 42}, "notes_on_the_results": {"notes": ["The crystal's relaxation began in space group R3 with 10 atoms in the primitive cell, and didn't keep that symmetry.", "The magnetic order is undecided, since the lowest states are too close to rank with confidence. One of them has opposed spins and no net moment, and the values are for another. The spins lie 7.2 Å or more apart and hardly couple, so they would be paramagnetic at all but the lowest temperatures.", "This is the lowest state found from ten collinear starts. With the full k-points, and relaxed only where that promised a gain, the best other state, in which the share of Ti–Ti pairs that are opposed is all at 7.21 Å, none at 7.26 Å and all at 7.84 Å, lies within 0.1 meV per Ti of it. The gap depends on the order: in r²SCAN+U+rVV10 and on the same k-points, another state, with opposed spins and no net moment, has a gap that is 0.16 eV wider.", "The electrons with a U may settle in several states, and this is the lowest that a search found in this cell. The orbitals with a U have less symmetry than the starting structure, and the atoms were free to follow. A run that starts from free atoms' orbitals, with high parallel spins, ends instead in another insulating state. That lies 2 meV per atom above the lowest state that a search of the orbitals finds, with both on a starting guess that a learned potential had relaxed and DFT hadn't."]}}